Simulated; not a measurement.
{"step": "IrI2* → IrI* + I*", "face": "IrSi(011)", "about": "Part of a network of reactions for the thermal atomic layer deposition of IrSi on itself. The slab was cut from the crystal at rev-vdW-DF2's lattice (a = 5.556, b = 3.295, c = 6.265 Å), and is 7.4 Å thick, with its lowest 50% of atoms held and Si outermost. In rev-vdW-DF2 it had the lowest surface energy, by only 1 to 3%, of 38 endings of 9 low-index faces that aren't polar, each in its smallest cell, at chemical potentials midway between those of the film's equilibria with its two neighbouring solids. In rev-vdW-DF2's tests of this slab with Cl, CO and an adatom, a finer k-mesh than the energies' moved an energy of adsorption by up to 0.03 eV (1.6%), and more held layers by 0.07 eV (4.1%), where the percentages are of those energies' mean size.", "method": "Plane-wave PAW DFT in our DFT code. rev-vdW-DF2 made the structures and vibrations, from starts that learned potentials proposed, and r²SCAN+rVV10, optB88-vdW and RPBE are single points on those structures. optB88-vdW is close kin to rev-vdW-DF2, so their agreement shows little, and RPBE has no dispersion, so it binds large fragments too weakly. A star marks what is adsorbed. Each fragment is alone in its cell on a clean face, where a film that grows is crowded and rough. Energies are electronic, with no zero-point energy unless they say so. The slab is Ir48Si48, with its lowest 48 atoms held, in a cell of 1.57 nm² by 25 Å, with a dipole correction. Its k-mesh is 2×2 shifted for structures and 2×2 shifted for energies, which are extrapolated from a Gaussian smearing of 0.2 eV. Each energy had a search for lower electronic states. rev-vdW-DF2's also tested for a magnet, and the other methods have spin only where it found one. Wavenumbers are with the slab held still, so by the reduced mass the stretch of a bond to one of its atoms is too low, by up to about half where that atom is much the lighter. Reactants and products are each at their lowest found, and apart, from runs that aren't among those timed here. Atoms count as bonded within 1.22 times the sum of their covalent radii plus 0.1 Å, and hollows of different stacking aren't told apart.", "search": "The learned potential PET-MAD began 18 scans and 40 guesses with the bonds half made, and refined the lowest, which it also tried at 24 other places. Another learned potential climbed from 32 copies of the lowest tops. DFT tried 3 of the lowest paths, and a lower one may exist. Moves between sites and conformers are taken to be faster than the step. One calculator jumped between all these structures, which is the likely cause of any warning on its trajectory's energy.", "known_errors": ["Against 15 barriers of small molecules on Ru, Rh, Ir and NiAl, derived from measurements (three are those of functionals that match molecular beams, one of them RPBE), the mean absolute error was 0.41 eV (46% of the mean size) in rev-vdW-DF2, 0.50 (55%) in r²SCAN+rVV10, 0.35 (39%) in optB88-vdW and 0.16 (18%) in RPBE. On average rev-vdW-DF2 put the 7 from the gas 0.56 eV (77%) too low, the 5 splittings on the surface 0.29 eV (31%) too low and the 3 recombinations 0.28 eV (22%) too high. In rev-vdW-DF2, 29 differences between them of over 0.2 eV (0.87 on average) were 58% off, and 86% had the right sign. So rev-vdW-DF2 missed our pass mark (0.2 eV and 25%, with differences under 50% off and 85% right in sign). RPBE met it. Trends between faces are barely tested. No measured case had a halogen, a precursor or a large ligand, or was on Mo or a silicide.", "In all 26 whole reactions that were checked against tabulated enthalpies (of metal halides, carbonyls and RuO₄), all four methods put the way from the gaseous precursor to the film too far uphill, by a mean 1.6 to 1.9 eV a molecule (47% to 57% of the mean size). Their spread doesn't show this error, and how it's shared among the steps is unknown.", "A random 162 steps were searched again on PET-MAD alone, about three times as hard and from another seed. In rev-vdW-DF2 its top was over 0.1 eV lower (about 14% of a typical barrier) in 24, and that much higher in 11. Only 10 of the lower ones were converged saddles that lead to the products, and those were at most 0.5 eV lower.", "As a test of the program alone, VASP made r²SCAN+rVV10 single points on the same structures for 1099 steps of smaller fragments without spin. Its barriers differed from our DFT code's by a mean 0.004 eV (0.6% of their mean size), and by at most 0.03."], "outcome": "The top is a saddle that was converged on DFT's forces, with a negative curvature along its mode. DFT relaxations from its two sides gave the structures before and after it. Those could stop at 0.05 eV/Å, so either may be a shelf and no true minimum.", "top_above_the_reactants_eV": {"rev-vdW-DF2": 0.29, "r²SCAN+rVV10": 0.29, "optB88-vdW": 0.24, "RPBE": 0.2, "range": "0.09 eV, 35% of their mean size (0.05 eV without RPBE)"}, "reaction_energy_eV": {"rev-vdW-DF2": 0.12, "r²SCAN+rVV10": 0.09, "optB88-vdW": 0.07, "RPBE": -0.12, "range": "0.24 eV, of values near zero (0.05 eV without RPBE)", "signs": "differ, but only by RPBE's"}, "rates": {"about": "By transition-state theory, at kT/h over the highest in free energy of the top and the two sides, with no tunnelling, diffusion or count of equivalent paths. Where two fragments meet, a constant is per site, and is to be multiplied by both coverages. The adsorbate's atoms vibrate harmonically on a rigid slab, with imaginary modes and those under 50 cm⁻¹ raised to that, which understates the entropy of what is loosely bound.", "°C": [200, 300, 400], "forward": {"rev-vdW-DF2_zero_point_change_to_the_top_eV": 0.0, "rev-vdW-DF2_prefactor_over_the_top_at_300_°C_per_s": "1.7e+12", "log10_rate_constant_per_s": {"rev-vdW-DF2": [9.2, 9.8, 10.1], "r²SCAN+rVV10": [9.2, 9.7, 10.1], "optB88-vdW": [9.7, 10.1, 10.4], "RPBE": [10.1, 10.5, 10.7], "range": [0.9, 0.8, 0.6], "range_without_RPBE": [0.5, 0.4, 0.3]}}, "backward": {"rev-vdW-DF2_zero_point_change_to_the_top_eV": -0.01, "rev-vdW-DF2_prefactor_over_the_top_at_300_°C_per_s": "2.0e+12", "log10_rate_constant_per_s": {"rev-vdW-DF2": [10.6, 10.9, 11.1], "r²SCAN+rVV10": [10.3, 10.6, 10.9], "optB88-vdW": [10.5, 10.8, 11.1], "RPBE": [9.0, 9.5, 10.0], "range": [1.6, 1.4, 1.1], "range_without_RPBE": [0.3, 0.3, 0.2]}}}, "in_rev-vdW-DF2": {"apart": {"IrI2*": "Ir to 4 Ir and 2 Si; I to 1 Ir (×2)", "IrI*": "Ir to 4 Ir and 2 Si; I to 1 Ir", "I*": "I to 1 Si"}, "along_the_path": {"before": {"eV_against_the_top_on_the_structures_mesh": -0.28, "parting_Ir1–I3_Å": 2.67, "bonded": "Ir to 4 Ir and 2 Si; I to 1 Ir (×2)"}, "top": {"eV_against_the_top_on_the_structures_mesh": 0.0, "parting_Ir1–I3_Å": 3.43, "bonded": "Ir to 4 Ir and 2 Si; I to 1 Ir; I to 1 Si"}, "after": {"eV_against_the_top_on_the_structures_mesh": -0.15, "parting_Ir1–I3_Å": 4.78, "bonded": "Ir to 4 Ir and 2 Si; I to 1 Ir; I to 1 Si"}}, "at_the_top": {"bonds_to_the_slab_Å": {"Ir1–Si(s)": [2.24, 2.42], "Ir1–Ir(s)": [2.63, 2.77, 2.81, 2.92], "I2–Ir(s)": [3.12], "I3–Si(s)": [2.62]}, "own_bonds_Å": {"Ir1–I2": 2.63}, "bader_charge_e": -1.25, "bader_charges_e": {"Ir1": -0.75, "I2": -0.18, "I3": -0.32}, "work_function_eV": {"clean": 4.95, "with_it": 5.11}, "d_band_centre_of_the_bonded_atoms_when_clean_eV": -2.11, "largest_move_of_a_slab_atom_Å": 0.49, "wavenumbers_cm-1": "32i 31 39 44 95 105 121 134 190", "structure_Å": "Ir1 0.00 0.00 0.78; I2 1.73 0.91 2.54; I3 -0.02 -3.06 2.33; Si(s) 0.20 0.00 -1.63; Ir(s) 0.89 -2.20 -0.92; Ir(s) 0.38 2.30 -0.78; Ir(s) 2.46 0.39 -0.45; Ir(s) -1.76 -1.28 -0.69; Si(s) -1.83 1.23 0.38; Si(s) 0.57 -4.40 0.16"}}, "run_times": ["a search for a fragment's poses with the learned potential PET-MAD (99 atoms): 423 s on 16 vCPUs (AMD EPYC).", "a search for a step's saddles with the learned potential PET-MAD (99 atoms): 541 s on 16 vCPUs (Intel Xeon).", "rev-vdW-DF2 search for a saddle and its ends in our DFT code, with the learned potential PET-MAD choosing the steps (99 atoms): 1,158 s on 16 vCPUs (AMD EPYC).", "rev-vdW-DF2 relaxation of a slab in our DFT code (96 atoms): 55 s on 16 vCPUs (AMD EPYC).", "rev-vdW-DF2 single point on a slab in our DFT code, with a search for lower electronic states, 3 runs (96 to 99 atoms): 29 to 319 s each on 16 vCPUs (AMD EPYC).", "r²SCAN+rVV10 single point on a slab in our DFT code, with a search for lower electronic states, 2 runs (96 to 99 atoms): 116 to 255 s each on 16 vCPUs (AMD EPYC, Intel Xeon).", "optB88-vdW single point on a slab in our DFT code, with a search for lower electronic states, 2 runs (96 to 99 atoms): 31 to 175 s each on 16 vCPUs (AMD EPYC, Intel Xeon).", "RPBE single point on a slab in our DFT code, with a search for lower electronic states, 2 runs (96 to 99 atoms): 21 to 114 s each on 16 vCPUs (AMD EPYC, Intel Xeon).", "searches for saddles and their ends with a learned potential, and not DFT (99 atoms): 17 s on one shared H100.", "rev-vdW-DF2 force constants of an adsorbate by finite differences in our DFT code (99 atoms): 749 s on 16 vCPUs (Intel Xeon)."]}